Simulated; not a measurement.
{"formula": "RbPbF3", "space_group": "Pm-3m", "property": "spin–orbit splittings at the band edges", "method": {"name": "r²SCAN with spin–orbit coupling", "program": "dft", "known_error": "In our tests on 11 semiconductors with no atom heavier than tellurium, r²SCAN's split-off energies were typically 5% under the measured ones (in Carrier and Wei, arXiv:cond-mat/0403409), while its gaps are usually too narrow, and its spin splittings have had only one test against measurement (Sakano et al., arXiv:1205.3005)."}, "notes": ["The bands, and so the gap, were made self-consistent with spin–orbit coupling, with no atom moved.", "The crystal has an inversion, which with time reversal keeps every level twofold, so no band's spins are split.", "The remaining notes are on the crystal's structure and ground state.", "A real form can lie above another if it is made at high pressure or temperature. DFT can also misrank two forms, as r²SCAN puts rutile above anatase, and hcp Co above bcc.", "Without spin–orbit coupling, the gap in r²SCAN of a halide of Tl or Pb is typically about 10% too narrow.", "With spin–orbit coupling a gap in r²SCAN is usually too narrow, so it needn't be nearer the real one than the gap without."], "caution": "The crystal's structure or ground state is in some doubt; see the notes after the results.", "values": {"r²SCAN_gap_without_the_coupling_eV": 3.34, "r²SCAN_gap_with_the_coupling_eV": 2.14, "valence_top_at": "R", "conduction_bottom_at": "R", "valence_spin_splitting_meV": 0, "valence_spin_splitting_coefficient_α_eV_Å": 0, "conduction_spin_splitting_meV": 0, "conduction_spin_splitting_coefficient_α_eV_Å": 0}, "structure": {"cell": {"a": 4.797}, "sites": [["Rb", "1a", 0, 0, 0], ["Pb", "1b", 0.5, 0.5, 0.5], ["F", "3c", 0, 0.5, 0.5]], "relaxed_in": "r²SCAN", "starting_structure": "a calculated one from the Materials Project"}, "ground_state": {"method": "r²SCAN", "program": "dft", "energy_above_hull_meV_per_atom": 68, "magnetic_order": "none"}, "notes_on_the_results": {"notes": ["Without the coupling, neither edge is a threefold level that lies clear of the other bands, so no split-off energy is given.", "The remaining notes are on the crystal's structure and ground state.", "The crystal lies 68 meV per atom above another structure of this formula, one built by analogy with a form of CsSnF₃, in space group Pnma."]}, "run_times": {"this_property": ["r²SCAN+SOC single point with band energies (5 atoms, 5×5×5 k-mesh, with a search for the band edges over many further k-points): 6 s on 16 vCPUs (AMD EPYC)."]}}